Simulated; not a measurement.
{"series": "A molecule breaks one of a surface atom's bonds (the etchant: H₃PO₄; the proton's relay: none; the surface: amorphous SiO₂ with 4.1 OH per nm²; the site: 1; the atom's end groups at first: (OH); the kind of bond: one to the solid; the earlier steps' gas: H₂O)", "what_changes": "the number of earlier steps on that atom", "about": "These values are gathered from the members' own records, and the series may have further members that aren't given here. A pair of members is compared in the methods that have both. The methods disagree on it if two put it in opposite orders, each by more than any stated margin, and it's otherwise too close to tell if one is within that margin. Signs are counted likewise. A percentage is null where the mean size is within the margin. Agreement between methods doesn't show that they're right.", "quantities": [{"quantity": "the barrier from the lowest earlier minimum on the surface to the saddle, in eV"}, {"quantity": "the largest rise on the whole way from the reactants to the products, any desorption included, in eV", "methods_and_checks": ["Plane-wave PAW DFT on slabs in VASP 6.6.1, with no zero-point terms. A learned potential proposed the structures, r²SCAN+rVV10 converged them, and any other method is a single point on those. Where 17 saddles from the same search were set against experiments, mostly for small molecules on silicon and metals, r²SCAN+rVV10's energy from the gas was off by 0.38 eV on average (70% of their mean size), and too low in 16. Against seven measured activation energies of eliminations from silanes, halodisilanes and germanes in the gas, r²SCAN+rVV10 with zero-point terms was off by 0.18 eV on average (8%), and missed our mark on the changes between like reactions (0.28 eV off, or about 100% of their mean size). On those molecules ωB97M-V (7%) and CCSD(T) (5%) met our marks. The highest step of one atom's removal didn't predict the measured activation energies of eight whole etches of Si and SiO₂, and missed our mark. Three of those, all by halogens or their atoms, had a stage for which no path to a stable product was found, and the other five were off by 0.8 eV on average (about 80%). These checks, and any counts of repeated searches, are from calculations in our DFT code, another code. The quickest 26 of 28 steps that were searched afresh in both codes had the same sort of outcome, though in one a search found only a part of the path. Their r²SCAN+rVV10 barriers and other energies differed by a mean 0.018 eV (under 2%), and by at most 0.05 eV but for two reaction energies (0.13 and 0.28 eV), whose searches probably found different products. The other 2 weren't compared. RPBE has no dispersion term, so can put a state that dispersion binds, as it does a large adsorbed molecule, far too high. The methods' agreement is therefore also counted without it. A value “on a cluster” is a hybrid's on the slab, corrected to the named method on a cluster that is cut from it, and so isn't independent of that hybrid's."]}, {"quantity": "the saddle's energy from the gas, in eV"}, {"quantity": "the adsorption energy, in eV", "methods_and_checks": ["Plane-wave PAW DFT on slabs in VASP 6.6.1, with no zero-point terms. A learned potential proposed the structures, r²SCAN+rVV10 converged them, and any other method is a single point on those. Where 17 saddles from the same search were set against experiments, mostly for small molecules on silicon and metals, r²SCAN+rVV10's energy from the gas was off by 0.38 eV on average (70% of their mean size), and too low in 16. Against seven measured activation energies of eliminations from silanes, halodisilanes and germanes in the gas, r²SCAN+rVV10 with zero-point terms was off by 0.18 eV on average (8%), and missed our mark on the changes between like reactions (0.28 eV off, or about 100% of their mean size). On those molecules ωB97M-V (7%) and CCSD(T) (5%) met our marks. The highest step of one atom's removal didn't predict the measured activation energies of eight whole etches of Si and SiO₂, and missed our mark. Three of those, all by halogens or their atoms, had a stage for which no path to a stable product was found, and the other five were off by 0.8 eV on average (about 80%). These checks, and any counts of repeated searches, are from calculations in our DFT code, another code. The quickest 26 of 28 steps that were searched afresh in both codes had the same sort of outcome, though in one a search found only a part of the path. Their r²SCAN+rVV10 barriers and other energies differed by a mean 0.018 eV (under 2%), and by at most 0.05 eV but for two reaction energies (0.13 and 0.28 eV), whose searches probably found different products. The other 2 weren't compared. RPBE has no dispersion term, so can put a state that dispersion binds, as it does a large adsorbed molecule, far too high. The methods' agreement is therefore also counted without it. A value “on a cluster” is a hybrid's on the slab, corrected to the named method on a cluster that is cut from it, and so isn't independent of that hybrid's."], "agreement": {"margin": 0.03, "all methods but CCSD(T) on a cluster and RPBE and ωB97M-V on a cluster": {"on_each_pair's_order": {"agree": 1, "disagree": 0, "too_close_to_tell": 2}}, "all methods": {"on_each_pair's_order": {"agree": 1, "disagree": 0, "too_close_to_tell": 2}}, "HSE06-D3(BJ) against r²SCAN+rVV10": {"on_each_pair's_order": {"agree": 1, "disagree": 0, "too_close_to_tell": 2}, "mean_difference": 0.0167, "mean_absolute_difference_as_percent_of_the_mean_size": 2.4}, "rev-vdW-DF2 against r²SCAN+rVV10": {"on_each_pair's_order": {"agree": 2, "disagree": 0, "too_close_to_tell": 1}, "mean_difference": 0.0967, "mean_absolute_difference_as_percent_of_the_mean_size": 6.4}, "CCSD(T) on a cluster against r²SCAN+rVV10": {"on_each_pair's_order": {"agree": 2, "disagree": 0, "too_close_to_tell": 1}, "mean_difference": 0.0767, "mean_absolute_difference_as_percent_of_the_mean_size": 5.1}, "RPBE against r²SCAN+rVV10": {"on_each_pair's_order": {"agree": 3, "disagree": 0}, "mean_difference": 1.12, "mean_absolute_difference_as_percent_of_the_mean_size": 73.6}, "ωB97M-V on a cluster against r²SCAN+rVV10": {"on_each_pair's_order": {"agree": 2, "disagree": 0, "too_close_to_tell": 1}, "mean_difference": 0.06, "mean_absolute_difference_as_percent_of_the_mean_size": 4.0}}}, {"quantity": "the reaction energy, in eV", "methods_and_checks": ["Plane-wave PAW DFT on slabs in VASP 6.6.1, with no zero-point terms. A learned potential proposed the structures, r²SCAN+rVV10 converged them, and any other method is a single point on those. Where 17 saddles from the same search were set against experiments, mostly for small molecules on silicon and metals, r²SCAN+rVV10's energy from the gas was off by 0.38 eV on average (70% of their mean size), and too low in 16. Against seven measured activation energies of eliminations from silanes, halodisilanes and germanes in the gas, r²SCAN+rVV10 with zero-point terms was off by 0.18 eV on average (8%), and missed our mark on the changes between like reactions (0.28 eV off, or about 100% of their mean size). On those molecules ωB97M-V (7%) and CCSD(T) (5%) met our marks. The highest step of one atom's removal didn't predict the measured activation energies of eight whole etches of Si and SiO₂, and missed our mark. Three of those, all by halogens or their atoms, had a stage for which no path to a stable product was found, and the other five were off by 0.8 eV on average (about 80%). These checks, and any counts of repeated searches, are from calculations in our DFT code, another code. The quickest 26 of 28 steps that were searched afresh in both codes had the same sort of outcome, though in one a search found only a part of the path. Their r²SCAN+rVV10 barriers and other energies differed by a mean 0.018 eV (under 2%), and by at most 0.05 eV but for two reaction energies (0.13 and 0.28 eV), whose searches probably found different products. The other 2 weren't compared. RPBE has no dispersion term, so can put a state that dispersion binds, as it does a large adsorbed molecule, far too high. The methods' agreement is therefore also counted without it. A value “on a cluster” is a hybrid's on the slab, corrected to the named method on a cluster that is cut from it, and so isn't independent of that hybrid's."], "agreement": {"margin": 0.03, "all methods but RPBE and CCSD(T) on a cluster and ωB97M-V on a cluster": {"on_each_pair's_order": {"agree": 3, "disagree": 0}}, "all methods": {"on_each_pair's_order": {"agree": 2, "disagree": 1}}, "HSE06-D3(BJ) against r²SCAN+rVV10": {"on_each_pair's_order": {"agree": 3, "disagree": 0}, "mean_difference": 0.01, "mean_absolute_difference_as_percent_of_the_mean_size": 3.5}, "rev-vdW-DF2 against r²SCAN+rVV10": {"on_each_pair's_order": {"agree": 3, "disagree": 0}, "mean_difference": 0.00667, "mean_absolute_difference_as_percent_of_the_mean_size": 5.4}, "RPBE against r²SCAN+rVV10": {"on_each_pair's_order": {"agree": 2, "disagree": 1}, "mean_difference": 0.35, "mean_absolute_difference_as_percent_of_the_mean_size": 75.1}}}]}